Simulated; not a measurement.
{"formula": "Ni2As3", "space_group": "R-3c", "property": "optical response and colour of a metal", "method": {"name": "r²SCAN", "program": "dft", "known_error": "In our tests on 21 metals, its reflectance near 633 nm missed the measured one by 4 percentage points in the median, but by 19 to 28 in copper, TiN and AuAl₂, and in an earlier test by 38 in VN."}, "notes": ["The spectrum is that of independent particles, without local fields or spin–orbit coupling. The free electrons' damping isn't calculated, but taken as 0.1 eV. The transitions between bands are smeared by 0.1 eV, and their lifetimes, which would smooth peaks and dips, are left out.", "A reflectance is a flat surface's at normal incidence, and the colour is that of its mirror reflection in daylight. They and ε are means over polarisations. The film is free-standing and has that mean ε, and the sunlight is AM1.5G. The sphere is far smaller than the wavelength, and a value for a range is a mean over photon energy.", "The lowest plasmon is taken as the first energy at which ε₁ rises through zero with an ε₂ under 2, or under 5 if that zero is sharp. The strongest peak of energy loss can lie far higher. Over 8 eV ε₁ often grazes zero, so the plasmon can be many eV wide, and another zero could have counted. Its energy hasn't been tested against measurement."], "values": {"unscreened_plasma_energy_of_free_electrons_eV": 3.65, "least_unscreened_plasma_energy_over_polarisations_eV": 3.51, "polarisation_of_plasmon_and_onset": "along c", "lowest_plasmon_eV": 19.73, "interband_onset_eV": null, "reflectance_percent": {"450 nm": 59, "550 nm": 60, "633 nm": 60, "650 nm": 61}, "permittivity_at_633_nm": {"ε1": -1.9, "ε2": 28}, "interband_ε2": {"0.5 eV": 43, "0.75 eV": 62, "1 eV": 61, "1.25 eV": 39, "1.5 eV": 36, "2 eV": 27, "3 eV": 21, "5 eV": 6.9}, "plasmonic_quality_−ε1/ε2_at_633_nm": 0.07, "colour_CIELAB": {"L*": 82, "a*": -1, "b*": 1, "C*": 1}, "sunlight_absorbed_by_an_opaque_piece_percent": 37, "daylight_through_a_10_nm_film_percent": 16, "width_of_hyperbolic_range_eV": 0.0, "absorption_of_a_small_sphere_in_water_um2_per_um3": {"400 to 700 nm": 11, "700 to 1350 nm": 3.7}, "mean_interband_ε2_from_800_to_2500_nm": 50}, "structure": {"cell": {"a": 6.181, "c": 14.223}, "sites": [["Ni", "12c", 0, 0, 0.1579], ["As", "18e", 0.3295, 0, 0.25]], "relaxed_in": "r²SCAN", "starting_structure": "a calculated one from the Alexandria database"}, "ground_state": {"method": "r²SCAN", "program": "dft", "energy_above_hull_meV_per_atom": 87, "magnetic_order": "none"}, "notes_on_the_results": {"notes": ["The free electrons' plasma energy is 3.65 eV (3.5 across c and 3.9 along c). The plasmon is given for light polarised along c, where the crystal conducts best. That polarisation's ε₁ first rises through zero at 0.69 eV, but with an ε₂ of 42 that is too damped to count as a plasmon. The lowest zero that is sharp, or has little loss, is the plasmon at 19.73 eV.", "Up to 8 eV, the mean ε₂ of the transitions between bands has a local peak of 73 at 0.9 eV. For light polarised along c, the ε₂ of the transitions between bands is already over 1 at 0.3 eV, the lowest energy that is looked at, so no onset is given. A clear window, in which it stays under 1 just above the plasmon, is looked for only where the plasmon lies under 5 eV.", "At 633 nm, by axis, ε is −4.9 + 30i across c and 4.2 + 24i along c. Depending on the polarisation, it reflects 63% across c and 54% along c, a contrast of 8 points by the unrounded values.", "The absorption of a small sphere of it in water has no strong, clear peak between 0.5 and 5 eV, but rises to 74 μm² per μm³ by 5 eV. The sphere's plasmon needs ε₁ near −3.5 and a small ε₂.", "From 1.24 eV to 2.96 eV, ε₁ is negative for one polarisation and positive for another, and that is the widest of several such stretches. But to count as hyperbolic it has to be larger in size than ε₂ in both, and no such range is 0.05 eV wide. Within that stretch it comes nearest at 1.96 eV, where ε is −4.9 + 30i across c and 4.2 + 24i along c."]}, "run_times": {"this_property": ["r²SCAN single point with independent-particle optics (10 atoms, 432 k-points, 150 bands, k·p interpolation between the k-points): 3.1 min on 4 vCPUs (Intel Xeon)."]}}